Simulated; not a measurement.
{"formula": "Sr2Cr2O7", "space_group": "P-1", "property": "effective masses", "method": {"name": "r²SCAN+U without spin–orbit coupling or phonons, as the bare bands' conductivity masses, averaged over each edge's carriers at 300 K", "program": "The DFT code and BoltzTraP2 26.3.1"}, "notes": ["A carrier's mass is the harmonic mean over directions.", "The distance to the next band is the least at one k-point, among the states within 0.1 eV of the edge.", "A density-of-states mass is that of one band with both spins which would hold as many carriers.", "The moments are held in their order, which a real crystal may have lost at 300 K. Another order, even of nearly the same energy, can halve or double a heavy mass.", "These masses can depend strongly on the U, and with the same U two codes differed by a quarter in one of our tests. Real carriers in such a crystal may hop as small polarons, which are left out.", "Coordinates of k are in the reciprocal axes of the conventional cell.", "The remaining notes are on the crystal's structure and ground state.", "r²SCAN+U can choose the wrong magnetic order, or give one to a crystal that really has none."], "caution": "Some of these results are doubtful; see the notes after them.", "values": {"electron_mass_mₑ": 16, "electron_masses_by_direction_mₑ": {"at 25° from a": 11, "at 4° from [1−1−1]": 14, "at 27° from the normal to the ac plane": 35}, "electron_density_of_states_mass_mₑ": 8.2, "effective_density_of_conduction_states_at_300_K_per_cm3": 5.9e+20, "conduction_bottom_at": "Γ", "distance_to_the_next_conduction_band_of_its_spin_eV": 0.0, "distance_to_the_conduction_bottom_of_the_other_spin_eV": 0.83, "hole_mass_mₑ": 14, "hole_masses_by_direction_mₑ": {"at 9° from a": 7.5, "at 10° from the normal to the ac plane": 18, "at 5° from the normal to the ab plane": 35}, "hole_density_of_states_mass_mₑ": 6.9, "effective_density_of_valence_states_at_300_K_per_cm3": 4.6e+20, "valence_top_at": "near k = (0.49, −0.41, 0.33)", "distance_to_the_next_valence_band_of_its_spin_eV": 0.0, "distance_to_the_valence_top_of_the_other_spin_eV": 2.09}, "structure": {"cell": {"a": 7.035, "b": 7.061, "c": 12.889, "alpha": 81.27, "beta": 86.05, "gamma": 89.52}, "sites": [["Sr", "2i", 0.0764, 0.3531, 0.1581], ["Sr", "2i", 0.2256, 0.7539, 0.342], ["Sr", "2i", 0.3408, 0.2731, 0.858], ["Sr", "2i", 0.3625, 0.8818, 0.6376], ["Cr", "2i", 0.1497, 0.8209, 0.0828], ["Cr", "2i", 0.17, 0.2057, 0.4093], ["Cr", "2i", 0.233, 0.402, 0.6079], ["Cr", "2i", 0.4393, 0.7903, 0.8892], ["O", "2i", 0.0124, 0.3195, 0.9561], ["O", "2i", -0.0003, 0.8745, 0.656], ["O", "2i", 0.0636, 0.9781, 0.1547], ["O", "2i", 0.0783, 0.4195, 0.7137], ["O", "2i", 0.0861, 0.2851, 0.5298], ["O", "2i", 0.297, 0.6562, 0.829], ["O", "2i", 0.2979, 0.9275, 0.9713], ["O", "2i", 0.2963, 0.6116, 0.5409], ["O", "2i", 0.305, 0.3712, 0.3377], ["O", "2i", 0.2976, 0.6724, 0.1571], ["O", "2i", 0.3133, 0.015, 0.4474], ["O", "2i", 0.3836, 0.3155, 0.0475], ["O", "2i", 0.4048, 0.2545, 0.6544], ["O", "2i", 0.5221, 0.9681, 0.7945]], "relaxed_in": "r²SCAN+U (U = 1 eV on Cr)", "starting_structure": "a calculated one from the Materials Project"}, "ground_state": {"method": "r²SCAN+U", "program": "dft", "energy_above_hull_meV_per_atom": 70, "magnetic_order": "ferromagnetic", "kind_of_order_is_decided_in_this_method": false}, "notes_on_the_results": {"notes": ["HSE06 puts the conduction bottom at zone-boundary point k = (0, 0.5, 0), so the electrons' masses may differ from these.", "HSE06 puts the valence top at zone-boundary point k = (0.5, 0.5, 0.5), so the holes' masses may differ from these.", "The gap of these bands, 0.55 eV, is well under HSE06's, 2.22, but HSE06 can overstate the gaps of such compounds, so either may be the nearer.", "The real crystal may be a metal, without these band edges.", "The remaining notes are on the crystal's structure and ground state.", "The magnetic order is undecided, since the lowest states are too close to rank with confidence.", "The gap depends on the order: in r²SCAN+U and on the same k-points, another state, with opposed spins and no net moment, has a gap that is 0.10 eV wider.", "In our tests on oxides of tetravalent or pentavalent Cr, so narrow a gap in r²SCAN with a U was typically a quarter of HSE06's. So it may be several times too narrow, though the only one that we could set against measurement was too wide."], "on_the_method": {"known_error": "We have no test on magnets or on bands as narrow as its electrons' and holes', whose masses depend strongly on the functional and the U, and whose real carriers often hop as small polarons."}}, "run_times": {"this_property": ["r²SCAN+U single point with band energies, 5 runs (44 atoms, 96 k-points, spin-polarised): from 2.5 min (bands at 46 k-points) to 10 min (bands at 320 k-points) on 16 vCPUs (Intel Xeon), summing to 32 min.", "BoltzTraP2, band interpolation and Boltzmann transport (44 atoms, 16 bands, 309 irreducible k-points): 4 s on 4 vCPUs (AMD EPYC).", "Together these used 8.5 vCPU-hours."]}}